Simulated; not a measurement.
{"formula": "RbGe3NbO9", "space_group": "P-6c2", "property": "electronic permittivity and Born charges", "method": {"name": "HSE06 perturbation theory, with the ions held, on the structure from r²SCAN", "program": "dft", "known_error": "In our tests of HSE06 on 19 crystals without moments, the electronic permittivity was typically 2% from the measured one, and at worst 35% too low."}, "notes": ["The indices and the reflectance, at normal incidence, hold well below the gap and above the vibrations, and the polarisability is by Clausius and Mossotti's relation. A single permittivity is a mean over directions, and the single index and the reflectance follow from the mean electronic permittivity. The principal indices are listed lowest first, and the birefringence is their spread.", "Tensors have x along a and y in the plane of a and b, and a Born tensor is that of the atom at its site's listed position, with a row for each direction of the field. An element's sites are numbered in the structure's order.", "The structure's stability wasn't tested in HSE06.", "The remaining notes are on the crystal's structure and ground state.", "In a wide-gap oxide of Ti, V, Nb, Ta, Mo or W, the gap in r²SCAN is typically 0 to 15% below the measured edge of absorption, by our tests."], "structure": {"cell": {"a": 7.072, "c": 10.218}, "sites": [["Rb", "2a", 0, 0, 0], ["Ge", "6k", 0.4539, 0.0442, 0.25], ["Nb", "2c", "1/3", "2/3", 0], ["O", "6k", 0.4031, 0.2641, 0.25], ["O", "12l", 0.1059, 0.4359, 0.1105]], "relaxed_in": "r²SCAN", "starting_structure": "a measured one from the Crystallography Open Database"}, "values": {"electronic_permittivity": 2.99, "refractive_index": 1.73, "principal_refractive_indices": [1.703, 1.703, 1.784], "birefringence": 0.081, "reflectance_below_the_gap": 0.072, "electronic_polarisability_Å3_per_formula_unit": 21.1, "electronic_permittivity_tensor": [[2.9, 0, 0], [0, 2.9, 0], [0, 0, 3.18]], "born_charges_e": [{"site": "Rb", "mean": 1.28, "tensor": [[1.4, 0, 0], [0, 1.4, 0], [0, 0, 1.04]]}, {"site": "Ge", "mean": 3.71, "tensor": [[2.87, -0.29, 0], [0.43, 4.4, 0], [0, 0, 3.84]]}, {"site": "Nb", "mean": 6.63, "tensor": [[5.91, 0, 0], [0, 5.91, 0], [0, 0, 8.07]]}, {"site": "O1", "mean": -1.84, "tensor": [[-1.49, 0.81, 0], [0.48, -2.9, 0], [0, 0, -1.14]]}, {"site": "O2", "mean": -2.25, "tensor": [[-1.84, -0.77, 1.0], [-0.76, -2.04, 0.87], [1.15, 1.17, -2.87]]}]}, "ground_state": {"method": "r²SCAN", "program": "dft", "energy_above_hull_meV_per_atom": 10, "magnetic_order": "none"}, "run_times": {"this_property": ["HSE06 single point (28 atoms, 2×2×2 k-mesh): 15 s on 16 vCPUs (AMD EPYC).", "HSE06 DFPT permittivity and Born charges with their ground state (28 atoms, 2×2×2 k-mesh, further k-points of its own for the field's response): 63 s on 16 vCPUs (AMD EPYC).", "Together these used 21 vCPU-minutes."]}}